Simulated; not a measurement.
{"formula": "Hf2Ni3Cu4", "space_group": "C2/m", "property": "optical response and colour of a metal", "method": {"name": "r²SCAN", "program": "dft", "known_error": "In our tests on 21 metals, its reflectance near 633 nm missed the measured one by 4 percentage points in the median, but by 19 to 28 in copper, TiN and AuAl₂, and in an earlier test by 38 in VN."}, "notes": ["The spectrum is that of independent particles, without local fields or spin–orbit coupling. The free electrons' damping isn't calculated, but taken as 0.1 eV. The transitions between bands are smeared by 0.1 eV, and their lifetimes, which would smooth peaks and dips, are left out.", "A reflectance is a flat surface's at normal incidence, and the colour is that of its mirror reflection in daylight. They and ε are means over polarisations. The film is free-standing and has that mean ε, and the sunlight is AM1.5G. The sphere is far smaller than the wavelength, and a value for a range is a mean over photon energy.", "r²SCAN puts the filled d bands of Cu too high, so any transitions from them begin too low, in a true metal by some tenths of an eV.", "The lowest plasmon is taken as the first energy at which ε₁ rises through zero with an ε₂ under 2, or under 5 if that zero is sharp. The strongest peak of energy loss can lie far higher. Over 8 eV ε₁ often grazes zero, so the plasmon can be many eV wide, and another zero could have counted. Its energy hasn't been tested against measurement."], "values": {"unscreened_plasma_energy_of_free_electrons_eV": 3.06, "least_unscreened_plasma_energy_over_polarisations_eV": 2.77, "polarisation_of_plasmon_and_onset": "in the direction in which the crystal conducts best", "lowest_plasmon_eV": 12.51, "interband_onset_eV": null, "reflectance_percent": {"450 nm": 53, "550 nm": 57, "633 nm": 62, "650 nm": 63}, "permittivity_at_633_nm": {"ε1": -7.3, "ε2": 20}, "interband_ε2": {"0.5 eV": 105, "0.75 eV": 85, "1 eV": 60, "1.25 eV": 42, "1.5 eV": 32, "2 eV": 19, "3 eV": 13, "5 eV": 7.9}, "plasmonic_quality_−ε1/ε2_at_633_nm": 0.37, "colour_CIELAB": {"L*": 80, "a*": 2, "b*": 4, "C*": 4}, "sunlight_absorbed_by_an_opaque_piece_percent": 36, "daylight_through_a_10_nm_film_percent": 25, "width_of_hyperbolic_range_eV": 0.0, "absorption_of_a_small_sphere_in_water_um2_per_um3": {"400 to 700 nm": 16, "700 to 1350 nm": 3.8}, "mean_interband_ε2_from_800_to_2500_nm": 63}, "structure": {"cell": {"a": 4.737, "b": 8.165, "c": 6.287, "beta": 105.66}, "sites": [["Hf", "4i", 0.4076, 0, 0.7498], ["Ni", "2a", 0, 0, 0], ["Ni", "4e", 0.25, 0.25, 0], ["Cu", "8j", 0.1264, 0.1626, 0.3462]], "relaxed_in": "r²SCAN", "starting_structure": "a calculated one, made by putting other elements into a structure from the Materials Project or the Crystallography Open Database and relaxing it with the learned potential PET-OMat"}, "ground_state": {"method": "r²SCAN", "program": "dft", "energy_above_hull_meV_per_atom": 0, "magnetic_order": "none"}, "notes_on_the_results": {"notes": ["The free electrons' plasma energy is 3.06 eV (3.5 at 53° from a, 2.8 along b and 2.8 at 37° from c). The plasmon is given for light polarised in the direction in which the crystal conducts best. With the transitions between bands, the lowest plasmon lies at 12.51 eV, where that polarisation's ε₁ rises through zero and ε₂, with the free electrons' part, is 1.7.", "For light polarised in the direction in which the crystal conducts best, the ε₂ of the transitions between bands is already over 1 at 0.3 eV, the lowest energy that is looked at, so no onset is given. A clear window, in which it stays under 1 just above the plasmon, is looked for only where the plasmon lies under 5 eV.", "At 633 nm, by axis, ε is −12 + 19i nearly perpendicular to the ab plane, −6.3 + 20i at 3° from a and −3.6 + 20i along b. Depending on the polarisation, the reflectance runs from 57 to 68%, a contrast of 10 points by the unrounded values.", "The absorption of a small sphere of it in water has no strong, clear peak between 0.5 and 5 eV, but rises to 66 μm² per μm³ by 5 eV. The sphere's plasmon needs ε₁ near −3.5 and a small ε₂.", "From 0.3 eV, the lowest energy that is looked at, to 0.74 eV, ε₁ is negative for one polarisation and positive for another. But to count as hyperbolic it has to be larger in size than ε₂ in both, and no such range is 0.05 eV wide. Within that stretch it comes nearest at 0.34 eV, where ε is −35 + 144i at 43° from a and 35 + 142i at 27° from c."]}, "run_times": {"this_property": ["r²SCAN single point with independent-particle optics (9 atoms, 567 k-points, 155 bands, k·p interpolation between the k-points): 4.8 min on 4 vCPUs (AMD EPYC)."]}}